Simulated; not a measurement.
{"formula": "K3Gd(C2O4)3·3H2O", "space_group": "P-1", "property": "refractive index and optical absorption", "method": {"name": "r²SCAN+rVV10 by independent particles, moved to HSE06's gap, without excitons, local fields, phonons or spin–orbit coupling", "program": "dft", "known_error": "We have no test on magnets, and in our tests on 54 other crystals with direct gaps over 1.2 eV, it missed the refractive index measured below the gap by 3% on average."}, "notes": ["Coordinates of k are in the reciprocal axes of the conventional cell.", "The remaining notes are on the crystal's structure and ground state.", "The gap in r²SCAN+rVV10 is typically 20 to 30% too narrow, by our tests.", "r²SCAN+rVV10 can choose the wrong magnetic order, or give one to a crystal that really has none."], "caution": "The crystal's structure or ground state is in some doubt; see the notes after the results.", "structure": {"cell": {"a": 8.377, "b": 9.208, "c": 9.579, "alpha": 98.32, "beta": 90.16, "gamma": 96.03}, "sites": [["K", "2i", 0.0449, 0.3136, 0.3892], ["K", "2i", 0.2932, 0.139, 0.1115], ["K", "2i", 0.3443, 0.7888, 0.3012], ["Gd", "2i", 0.2317, 0.3561, 0.7771], ["H", "2i", 0.1377, 0.857, 0.9731], ["H", "2i", 0.2707, 0.1044, 0.5332], ["H", "2i", 0.2705, 0.7604, 0.9955], ["H", "2i", 0.3751, 0.2415, 0.4987], ["H", "2i", 0.377, 1.0121, 0.7943], ["H", "2i", 0.4265, 0.8846, 0.6869], ["C", "2i", 0.0342, 0.4588, 0.0566], ["C", "2i", 0.0343, 0.9227, 0.322], ["C", "2i", 0.0703, 0.0238, 0.7906], ["C", "2i", 0.3248, 0.6143, 0.6002], ["C", "2i", 0.4706, 0.5772, 0.0002], ["C", "2i", 0.4928, 0.5789, 0.6493], ["O", "2i", -0.0018, 0.7906, 0.3433], ["O", "2i", 0.0126, 0.5087, 0.8194], ["O", "2i", 0.0263, 0.9039, 0.8311], ["O", "2i", 0.1304, 0.3668, 0.0162], ["O", "2i", 0.146, 0.0111, 0.3791], ["O", "2i", 0.1954, 0.1088, 0.8326], ["O", "2i", 0.2128, 0.5094, 0.5967], ["O", "2i", 0.2127, 0.838, 0.0456], ["O", "2i", 0.3091, 0.7389, 0.5703], ["O", "2i", 0.3375, 0.1912, 0.5791], ["O", "2i", 0.3497, 0.5846, 0.9254], ["O", "2i", 0.3891, 0.327, 0.3536], ["O", "2i", 0.4521, 0.3151, 0.9246], ["O", "2i", 0.47, 0.9636, 0.7607], ["O", "2i", 0.4942, 0.4548, 0.6894]], "relaxed_in": "r²SCAN+rVV10", "starting_structure": "a calculated one from the Materials Project"}, "values": {"refractive_index_at_long_wavelengths": 1.59, "electronic_permittivity": 2.52, "refractive_index_at_589_nm": 1.6, "refractive_index_at_589_nm_by_polarisation": {"at 36° from c": 1.54, "at 42° from a": 1.59, "at 32° from b": 1.68}, "birefringence_at_long_wavelengths": 0.135, "birefringence_at_589_nm": 0.144, "abbe_number": 53, "onset_of_direct_absorption_at_1_per_μm_eV": 5.22, "onset_above_band_gap_eV": 0.32, "onset_of_direct_absorption_at_10_per_μm_eV": 6.33, "direct_absorption_at_589_nm_per_μm": 0, "efficiency_of_an_ideal_solar_cell_0.5_μm_thick_by_direct_absorption_percent": 0.0}, "ground_state": {"method": "r²SCAN+rVV10", "program": "dft", "energy_above_hull_meV_per_atom": 50, "magnetic_order": "ferromagnetic", "kind_of_order_is_decided_in_this_method": false}, "notes_on_the_results": {"notes": ["Every transition is moved up by 1.34 eV, which makes the least direct gap 4.94 eV, as in HSE06. The band gap in HSE06 is 4.91 eV, and without phonons nothing is absorbed between the two.", "The transition across r²SCAN+rVV10's least direct gap, at a point near k = (0.11, 0.35, −0.33), is forbidden or nearly so: its Kane energy 2|p|²/m is under 0.01 eV. The first transition at that point whose mean Kane energy is 1 eV or more lies 1.57 eV higher.", "Some polarisation reaches 1 per μm at 5.17 eV, and at 5.51 eV all of them do, a spread of 0.35 eV. The first polarisation lies at 52° from c and the last at 32° from b, 88° apart. In between, the strongest absorption falls back to 0.70 per μm, at 5.34 eV.", "Up to 12 eV, the mean ε₂, smoothed by 0.1 eV, has peaks of 1.9 at 7.0 eV, 3.2 at 9.6 eV and 2.4 at 10.2 eV.", "In a magnet one shift for all transitions is crude, and those within an ion's own shell, which colour many such crystals, are missing. Local fields, which are strong in a molecule or a molecular ion, would lower the index most along its bonds, and can halve the birefringence, though they hardly changed a carbonate's. r²SCAN+rVV10 misplaces the f levels of Gd, so the transitions from or to them are unreliable.", "The onsets share the error of HSE06's gap. In our tests on crystals other than halides to which it gave 4 to 6 eV, HSE06 missed 14 measured band gaps by 0.4 eV on average, nearly always too narrow, and 28 edges of absorption by as much, either way.", "The remaining notes are on the crystal's structure and ground state.", "The magnetic order is undecided, since the lowest states are too close to rank with confidence."]}, "run_times": {"this_property": ["HSE06 single point with band energies (62 atoms, 8 k-points, bands at 5 k-points, spin-polarised): 78 s on 32 vCPUs (AMD EPYC).", "r²SCAN+rVV10 single point with independent-particle optics (62 atoms, 60 k-points, 361 bands, k·p interpolation between the k-points, spin-polarised): 3.6 min on 16 vCPUs (AMD EPYC).", "r²SCAN+rVV10 single point with independent-particle optics (62 atoms, 60 k-points, 1 k-point for the optics, 123 empty bands, spin-polarised): 5.7 min on 16 vCPUs (AMD EPYC).", "Together these used 3.2 vCPU-hours."]}}